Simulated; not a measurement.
{"material": "amorphous SiO₂/largely crystalline HfO₂ with an oxide layer of 50% B and 50% Ra", "family": "dipole layers between amorphous silica and largely crystalline hafnia", "design": {"dopant": "Ra", "codopant": "B", "share": 50}, "added_cations_1e14_per_cm2": {"B": 3.63, "Ra": 3.63}, "method": "Learned potentials made this structure. NEP89 quenched the two films, and PET-MAD relaxed them, and then, with every mass set to 25 u, melted the middle of the stack at 5000 K, held it at 3200 K for 4.5 ps, cooled it to 1400 K in 9 ps and then to 100 K, and relaxed it. r²SCAN at 500 eV (PAW, Γ point, dipole correction) then relaxed it for up to 12 steps, towards 0.12 eV/Å. Atoms tagged 0 stayed where the potentials put them, and those tagged 2 moved as one body. The undoped stacks' and crystalline oxides' values were calculated beforehand in the DFT code, with the same PAW files. A threshold shift is the vacuum step of a blank, which is the same stack with a layer of HfO₂, less this stack's.", "check_against_measurements": "This method missed its check: for six elements, differences between mean shifts were 0.32 V off, where 0.25 was allowed and predicting no change gives 0.44. That supports a large change's direction, and not its size. The other quantities are unchecked. No measured shift was compared for B. No measured shift was compared for Ra.", "limits": "There is no silicon channel, gate metal or fixed charge, and the layer was put at the interface by hand. The potentials have no explicit long-range electrostatics. PET-MAD's energies favour large dipoles more than r²SCAN's do, so it probably exaggerates differences between layers. The slab's free faces can set its gap. The melt's height is fixed by an assumed volume for each oxide, which the added thickness mostly repeats.", "note": "This is one small glass. Its step scatters from glass to glass by 0.6 to 1.2 V, depending on the layer, so only the mean of many is a prediction. A state's shares are as the DFT code divides it among the atoms, and another division would give other shares.", "zero_of_the_shifts": "The blank only adds HfO₂ to HfO₂, which should shift nothing, yet its vacuum step lies 0.26 ± 0.05 V from that of the stack with no layer, for an unknown cause. So the zero of these shifts is unsure by about that much, and those from the blank were mostly more negative than the measured ones.", "threshold_shift_of_all_cells_V": {"mean": -0.933, "standard_error": 0.08, "cells": 128, "mean_from_the_stack_with_no_layer": -0.669}, "r2SCAN": {"vacuum_step_hafnia_less_silica_eV": -0.179, "slab_gap_eV": 3.319, "highest_filled_state_shares": {"O": 0.95, "Si": 0.0, "Hf": 0.04, "B": 0.0, "Ra": 0.01}, "lowest_empty_state_shares": {"O": 0.4, "Si": 0.0, "Hf": 0.6, "B": 0.0, "Ra": 0.0}, "threshold_shift_V": -0.827, "largest_force_left_eV_per_angstrom": 0.047, "dopants": {"B": {"effective_coordination_number": 2.73, "oxygen_bond_angstrom": 1.34, "share_of_its_oxygens_on_Si": 0.45, "share_of_its_oxygens_on_Hf": 0.45}, "Ra": {"effective_coordination_number": 7.14, "oxygen_bond_angstrom": 2.815, "share_of_its_oxygens_on_Si": 0.07, "share_of_its_oxygens_on_Hf": 0.93}}, "Si_O_Si_bridges": 45, "oxygens_on_one_Si": 6, "O_O_bonds": 0}, "structure_from_the_learned_potentials": {"cell_angstrom": [10.5, 10.5, 29.0], "elements": "O Si O Si O O O O O O Si O Si O O O O Si O Si O O O Si O O Si O O O O Si Si Si O O Si O Si O O O O O O O Si Si Si O Si O Si Si O Si O O O O Si O Si Si O O O O O O Si O O Hf O O Hf Hf Hf Hf O Hf O O Hf O Hf Hf Hf Hf O Hf O O O Hf O O Hf Hf O O O O O O O O O O O Hf Hf O O O O O Hf O Hf Hf O Hf Hf O O O Hf O O O O O O O Hf O O O O O O O B O O O O O B O O O Ra B O O Ra Ra Ra B", "tags": "011100111010010010100100011001100000111000110001110100000111101111111011211212222112122221111221122112222122121211212221211211122221121111121211111111111111111111", "positions_angstrom": [[3.092, 1.121, 7.42], [0.932, 7.815, 11.567], [5.259, 6.018, 9.706], [6.737, 9.248, 10.993], [2.183, 6.984, 5.629], [3.866, 6.94, 7.67], [1.979, 2.282, 9.413], [0.107, 7.629, 10.182], [2.26, 1.034, 11.634], [9.058, 6.115, 8.338], [2.583, 10.218, 10.695], [5.565, 9.463, 7.262], [1.804, 0.98, 8.386], [10.482, 5.067, 10.096], [3.583, 2.873, 5.606], [0.832, 9.074, 6.268], [6.22, 1.931, 9.323], [8.568, 6.41, 6.828], [1.69, 10.183, 9.345], [7.041, 9.083, 7.824], [3.903, 4.361, 7.903], [1.482, 6.389, 12.101], [1.005, 6.893, 7.941], [4.42, 4.039, 6.389], [9.868, 6.897, 5.938], [5.613, 8.136, 11.374], [5.219, 1.168, 10.382], [9.535, 0.22, 5.26], [8.294, 2.97, 7.889], [10.144, 2.842, 11.535], [4.09, 10.494, 10.081], [8.001, 0.454, 5.792], [0.483, 0.132, 5.994], [3.167, 1.306, 5.815], [6.786, 10.088, 5.054], [8.024, 4.979, 6.205], [2.628, 5.452, 11.418], [6.643, 5.881, 11.97], [7.484, 5.079, 13.065], [7.524, 7.674, 7.07], [7.779, 2.079, 5.614], [0.487, 0.898, 7.441], [7.098, 9.017, 9.431], [9.017, 5.096, 12.418], [7.997, 10.326, 7.321], [5.934, 3.531, 6.596], [3.774, 6.914, 6.025], [7.755, 2.523, 9.355], [2.664, 2.456, 10.894], [2.2, 8.851, 11.48], [7.532, 3.424, 6.537], [4.036, 5.999, 12.018], [3.947, 5.738, 8.776], [5.308, 9.598, 5.665], [4.627, 8.132, 5.314], [0.841, 7.464, 6.417], [4.285, 0.281, 5.248], [4.312, 2.411, 10.912], [6.211, 0.257, 11.322], [10.264, 8.376, 12.579], [9.252, 1.477, 11.557], [4.343, 5.45, 5.561], [10.458, 6.401, 9.112], [5.379, 6.522, 11.258], [8.61, 1.338, 10.075], [3.304, 2.674, 17.473], [2.326, 3.868, 11.629], [2.689, 5.739, 9.812], [8.057, 3.835, 10.299], [1.712, 0.873, 5.183], [9.447, 4.264, 11.065], [8.262, 1.553, 12.834], [3.756, 3.072, 21.939], [1.55, 1.385, 17.533], [5.186, 4.104, 19.87], [8.957, 8.318, 23.893], [6.632, 4.98, 16.392], [10.254, 3.067, 23.522], [2.342, 8.32, 22.421], [5.006, 3.068, 23.523], [6.477, 10.068, 22.131], [3.501, 4.633, 16.772], [8.189, 9.017, 17.777], [9.006, 6.567, 21.936], [7.259, 9.905, 19.45], [8.956, 1.32, 23.893], [10.254, 6.567, 23.521], [10.255, 10.067, 23.522], [7.591, 1.318, 22.418], [8.576, 2.227, 16.618], [5.444, 9.359, 19.141], [3.497, 3.107, 19.539], [7.438, 0.687, 17.674], [9.006, 10.066, 21.936], [3.708, 8.321, 23.897], [6.788, 3.026, 19.476], [1.182, 3.006, 18.809], [3.707, 4.824, 23.898], [2.341, 4.821, 22.422], [0.024, 4.491, 17.393], [1.239, 8.748, 15.324], [0.898, 4.818, 23.944], [3.707, 1.321, 23.896], [8.957, 4.819, 23.894], [1.229, 6.57, 22.133], [4.915, 6.051, 16.946], [9.007, 3.068, 21.935], [6.15, 8.317, 23.942], [2.339, 8.885, 20.192], [6.479, 3.067, 22.133], [7.74, 4.745, 20.304], [5.005, 10.067, 23.523], [0.423, 9.826, 20.116], [8.795, 4.255, 16.289], [6.15, 1.317, 23.944], [4.972, 1.639, 19.38], [1.228, 3.068, 22.134], [1.228, 10.07, 22.133], [7.592, 4.818, 22.418], [7.455, 1.259, 20.333], [2.341, 1.319, 22.422], [8.888, 6.504, 19.358], [10.004, 6.49, 17.466], [7.591, 8.318, 22.418], [3.829, 10.411, 19.689], [3.084, 4.993, 18.766], [7.587, 8.119, 20.295], [3.756, 10.069, 21.938], [5.005, 6.567, 23.522], [6.477, 6.567, 22.131], [3.757, 6.571, 21.938], [8.878, 2.874, 18.608], [10.282, 1.161, 20.422], [0.899, 8.318, 23.946], [1.613, 5.087, 16.321], [10.163, 8.083, 19.717], [10.081, 3.045, 20.123], [2.51, 1.353, 20.322], [10.335, 5.047, 19.482], [0.899, 1.317, 23.946], [8.954, 0.052, 16.01], [6.15, 4.817, 23.944], [3.144, 10.49, 17.864], [4.956, 3.89, 15.603], [8.245, 10.178, 17.074], [7.406, 2.14, 14.944], [6.653, 3.21, 17.469], [10.002, 0.053, 11.8], [8.092, 9.036, 11.899], [0.085, 2.402, 16.544], [1.585, 9.952, 15.358], [1.971, 0.652, 15.492], [7.332, 5.752, 14.535], [0.558, 10.312, 18.202], [5.074, 1.293, 16.136], [9.411, 9.356, 12.069], [6.997, 3.536, 13.092], [7.414, 6.092, 17.946], [9.159, 7.708, 15.287], [1.796, 7.64, 17.861], [5.262, 6.618, 19.535], [7.556, 2.411, 13.629]]}, "structure_after_r2SCAN": {"cell_angstrom": [10.5, 10.5, 29.0], "elements": "O Si O Si O O O O O O Si O Si O O O O Si O Si O O O Si O O Si O O O O Si Si Si O O Si O Si O O O O O O O Si Si Si O Si O Si Si O Si O O O O Si O Si Si O O O O O O Si O O Hf O O Hf Hf Hf Hf O Hf O O Hf O Hf Hf Hf Hf O Hf O O O Hf O O Hf Hf O O O O O O O O O O O Hf Hf O O O O O Hf O Hf Hf O Hf Hf O O O Hf O O O O O O O Hf O O O O O O O B O O O O O B O O O Ra B O O Ra Ra Ra B", "tags": "011100111010010010100100011001100000111000110001110100000111101111111011211212222112122221111221122112222122121211212221211211122221121111121211111111111111111111", "positions_angstrom": [[3.092, 1.121, 7.42], [1.018, 7.672, 11.576], [5.296, 5.952, 9.677], [6.822, 9.111, 11.006], [2.183, 6.984, 5.629], [3.866, 6.94, 7.67], [2.011, 2.24, 9.426], [0.141, 7.451, 10.227], [2.341, 0.895, 11.588], [9.058, 6.115, 8.338], [2.637, 10.09, 10.628], [5.565, 9.463, 7.262], [1.804, 0.98, 8.386], [10.567, 4.882, 9.915], [3.583, 2.873, 5.606], [0.832, 9.074, 6.268], [6.294, 1.741, 9.303], [8.568, 6.41, 6.828], [1.736, 10.137, 9.282], [7.041, 9.083, 7.824], [3.903, 4.361, 7.903], [1.587, 6.262, 12.131], [1.005, 6.893, 7.941], [4.42, 4.039, 6.389], [9.868, 6.897, 5.938], [5.755, 7.957, 11.408], [5.28, 1.0, 10.369], [9.535, 0.22, 5.26], [8.294, 2.97, 7.889], [10.315, 2.632, 11.333], [4.156, 10.337, 10.027], [8.001, 0.454, 5.792], [0.483, 0.132, 5.994], [3.167, 1.306, 5.815], [6.786, 10.088, 5.054], [8.024, 4.979, 6.205], [2.734, 5.342, 11.44], [6.771, 5.649, 11.923], [7.72, 4.865, 12.971], [7.524, 7.674, 7.07], [7.779, 2.079, 5.614], [0.487, 0.898, 7.441], [7.109, 8.962, 9.416], [9.222, 4.928, 12.258], [7.997, 10.326, 7.321], [5.934, 3.531, 6.596], [3.774, 6.914, 6.025], [7.813, 2.361, 9.311], [2.739, 2.336, 10.898], [2.281, 8.695, 11.368], [7.532, 3.424, 6.537], [4.163, 5.837, 12.018], [3.947, 5.738, 8.776], [5.308, 9.598, 5.665], [4.627, 8.132, 5.314], [0.841, 7.464, 6.417], [4.285, 0.281, 5.248], [4.385, 2.257, 10.879], [6.238, 0.099, 11.348], [10.369, 8.256, 12.583], [9.426, 1.258, 11.342], [4.343, 5.45, 5.561], [10.485, 6.306, 9.092], [5.512, 6.347, 11.259], [8.745, 1.157, 9.869], [3.915, 2.226, 17.321], [2.439, 3.756, 11.624], [2.726, 5.706, 9.84], [8.146, 3.626, 10.286], [1.712, 0.873, 5.183], [9.59, 4.06, 10.934], [8.419, 1.303, 12.581], [4.446, 2.588, 21.788], [2.176, 0.962, 17.31], [5.85, 3.637, 19.725], [9.647, 7.834, 23.743], [7.198, 4.606, 16.3], [10.944, 2.583, 23.371], [3.032, 7.836, 22.27], [5.696, 2.584, 23.372], [7.167, 9.584, 21.98], [4.102, 4.195, 16.66], [8.863, 8.636, 17.553], [9.696, 6.083, 21.785], [7.972, 9.439, 19.28], [9.646, 0.836, 23.742], [10.943, 6.083, 23.37], [10.945, 9.582, 23.372], [8.281, 0.834, 22.267], [9.196, 1.865, 16.415], [6.151, 8.945, 18.997], [4.176, 2.632, 19.393], [8.075, 0.299, 17.5], [9.696, 9.582, 21.785], [4.398, 7.836, 23.746], [7.431, 2.553, 19.303], [1.792, 2.507, 18.635], [4.397, 4.34, 23.747], [3.031, 4.337, 22.271], [0.666, 4.061, 17.258], [1.842, 8.345, 15.021], [1.588, 4.334, 23.793], [4.397, 0.837, 23.745], [9.647, 4.335, 23.743], [1.918, 6.086, 21.982], [5.479, 5.66, 16.834], [9.697, 2.584, 21.784], [6.84, 7.833, 23.791], [3.048, 8.413, 20.005], [7.169, 2.583, 21.982], [8.437, 4.227, 20.152], [5.695, 9.583, 23.372], [1.14, 9.383, 19.945], [9.44, 3.896, 16.108], [6.839, 0.833, 23.793], [5.635, 1.18, 19.146], [1.918, 2.584, 21.983], [1.918, 9.586, 21.983], [8.282, 4.334, 22.267], [8.138, 0.792, 20.177], [3.03, 0.835, 22.271], [9.576, 6.06, 19.22], [10.679, 6.038, 17.398], [8.281, 7.834, 22.268], [4.492, 9.935, 19.485], [3.684, 4.504, 18.664], [8.258, 7.661, 20.137], [4.446, 9.585, 21.787], [5.694, 6.083, 23.371], [7.167, 6.083, 21.98], [4.447, 6.086, 21.787], [9.554, 2.406, 18.404], [11.0, 0.704, 20.338], [1.589, 7.834, 23.795], [2.238, 4.659, 16.16], [10.81, 7.677, 19.582], [10.715, 2.569, 19.952], [3.208, 0.875, 20.173], [10.996, 4.571, 19.362], [1.589, 0.833, 23.795], [9.538, -0.297, 15.778], [6.839, 4.332, 23.793], [3.784, 10.018, 17.673], [5.553, 3.499, 15.486], [8.883, 9.824, 16.878], [7.938, 1.9, 14.786], [7.308, 2.824, 17.319], [10.162, -0.176, 11.542], [8.206, 8.909, 11.84], [0.715, 1.996, 16.329], [2.195, 9.545, 15.094], [2.621, 0.228, 15.264], [7.724, 5.504, 14.44], [1.196, 9.911, 18.034], [5.686, 0.841, 16.046], [9.534, 9.194, 11.98], [7.281, 3.312, 12.98], [8.069, 5.706, 17.794], [9.707, 7.24, 15.323], [2.509, 7.236, 17.614], [5.882, 6.221, 19.428], [7.888, 2.192, 13.487]]}, "run_times": ["melt and quench of 2 cells with the learned potential PET-MAD, 64 runs (162 atoms): 3,363 to 5,382 s each on 4 vCPUs (AMD EPYC).", "r²SCAN relaxation, 128 runs (162 atoms): 277 to 1,927 s each on 16 vCPUs (AMD EPYC, Intel Xeon).", "HSE06 single point, 4 runs (162 atoms): 402 to 919 s each on 16 vCPUs (AMD EPYC, Intel Xeon)."]}